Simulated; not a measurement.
{"formula": "Nd3Rh4Ge13", "space_group": "Pm-3n", "property": "orbital make-up of the electronic states", "method": {"name": "r²SCAN, with Löwdin's projections of the states", "program": "our DFT code", "known_error": "In our tests on 61 crystals, our DFT code and VASP agreed within 0.05 eV on a centre and 1 point on a share nine times in ten, but another choice of orbitals often changes a share by 10 to 60% of itself, and typically moves a centre by 0.1 eV, or by 0.3 for an early metal's d and 0.7 for a metal's p."}, "notes": ["Our DFT code projects the states on free atoms' orbitals, made orthogonal by Löwdin's method, and our own script averages over energy, so counts and shares are approximate.", "A shell's centre is the mean energy of the middle 80% of its filled states, over all its element's atoms, and its marks are the means around their 10% and 90% points. Its count includes its share of the bonds, so a formally empty shell has one too.", "Energies are from the Fermi level, and states are counted down to −12 eV, or −17 for Nd 5d, Ge 4s and Ge 4p. A shell may have gaps between its marks, so its centre is a mean and needn't be a level. Weight in a distant band can pull a mark far out, and the centre too.", "Densities of states are of both spins, and are converged to about 5%, except beside narrow peaks and in dips. Those at the Fermi level are averaged over about 0.1 eV, so beside a steep edge they take in its tail.", "The rest of the states lies in shells that aren't named, such as most elements' outer s, or in no orbital, as between the atoms. Most metals' empty p shells aren't projected on, so their neighbours' counts and shares take in part of that weight.", "The d shell of Nd is wide enough to take in part of the neighbours' states, so its weight in the filled states and at the Fermi level can be too high.", "The remaining notes are on the crystal's structure and ground state.", "Nd is calculated as trivalent, with its 4f electrons held in the core, so their moment and levels are left out. Its PAW file is pslibrary's, regenerated with an added f projector that was set by agreement with VASP."], "values": {"filled_shells": {"Nd 5d": {"electrons_per_atom": 2.3, "centre_eV": -3.4, "lower_mark_eV": -8.9, "upper_mark_eV": -0.7}, "Rh 4d": {"electrons_per_atom": 8.3, "centre_eV": -3.38, "lower_mark_eV": -5.4, "upper_mark_eV": -1.6}, "Ge 4s": {"electrons_per_atom": 1.5, "centre_eV": -8.47, "lower_mark_eV": -11.0, "upper_mark_eV": -3.3}, "Ge 4p": {"electrons_per_atom": 2.5, "centre_eV": -3.37, "lower_mark_eV": -7.9, "upper_mark_eV": -0.8}}, "states_at_the_fermi_level_per_eV_per_atom": 0.28, "mean_states_per_eV_per_atom_in_ranges_from_the_fermi_level": {"−1.5 to 0 eV": 0.42, "−0.3 to 0 eV": 0.37, "0 to 0.3 eV": 0.22, "0 to 1.5 eV": 0.38}, "shares_at_the_fermi_level_percent": {"Ge 4p": 55, "Rh 4d": 15, "Nd 5d": 15, "Ge 4s": 10, "the rest": 5}, "states_at_the_fermi_level_per_eV_per_atom_of_its_element": {"Nd 5d": 0.29, "Rh 4d": 0.22, "Ge 4s": 0.046, "Ge 4p": 0.24}}, "structure": {"cell": {"a": 9.069}, "sites": [["Nd", "6c", 0.25, 0, 0.5], ["Rh", "8e", 0.25, 0.25, 0.25], ["Ge", "2a", 0, 0, 0], ["Ge", "24k", 0, 0.146, 0.3018]], "relaxed_in": "r²SCAN", "starting_structure": "a calculated one from the Materials Project"}, "ground_state": {"method": "r²SCAN", "program": "our DFT code", "energy_above_hull_meV_per_atom": 96, "magnetic_order_without_4f_moments": "none"}, "notes_on_the_results": {"notes": ["Within 1.5 eV of the Fermi level the density of states, per eV and atom and averaged over about 0.1 eV, is highest (0.71) at the upper end of that range. Within 1.5 eV of the Fermi level it is lowest (0.20) at +0.20 eV."]}, "run_times": {"this_property": ["Our DFT code, r²SCAN single point with density of states (40 atoms, 4×4×4 k-mesh, 8×8×8 k-mesh for the density of states): 2.5 min on 16 vCPUs (Intel Xeon)."]}}